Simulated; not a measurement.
{"formula": "NaCrSi2O6", "space_group": "C2/c", "property": "the elastic constants, and the bulk, shear and Young's moduli", "method": {"name": "small strains, starting from the crystal as relaxed in r²SCAN", "program": "our DFT code", "run_in": "r²SCAN", "as_run": ["Our DFT code strained the relaxed crystal, in r²SCAN."], "in_general": "The cell is strained slightly along each independent direction, its atoms are relaxed, and the elastic constants are read from the stresses, in the ground state's own method and magnetic order. The moduli are Hill's means for a dense polycrystal at 0 K. They say how a perfect crystal gives at first, and nothing of when it yields or breaks. Our DFT code, VASP or ABINIT gives the forces and stresses, and our own scripts fit the constants to them. Outside our DFT code they also relax the atoms, and they correct VASP's stress for its cutoff."}, "notes": ["Our DFT code strained the relaxed crystal, in r²SCAN."], "values": {"bulk_modulus_in_GPa": 133, "shear_modulus_in_GPa": 80, "Young's_modulus_in_GPa": 201}, "structure": {"cell": {"a": 9.589, "b": 8.708, "c": 5.278, "beta": 107.68}, "sites": [["Na", "4e", 0, 0.2008, 0.25], ["Cr", "4e", 0, 0.5923, 0.25], ["Si", "8f", 0.2072, 0.0916, 0.7651], ["O", "8f", 0.1139, 0.4201, 0.1373], ["O", "8f", 0.1392, 0.2592, 0.695], ["O", "8f", 0.1466, 0.0095, 0.9898]], "relaxed_in": "r²SCAN", "starting_structure": "a measured one from the Crystallography Open Database"}, "notes_on_the_results": {"notes": ["Elastic constants in GPa (atoms relaxed under strains of about 1%, x along a and y in the plane of a and b): C₁₁ = 232, C₁₂ = 93.6, C₁₃ = 60.2, C₂₂ = 226, C₂₃ = 72.4, C₃₃ = 305, C₄₄ = 75.3, C₅₅ = 58.4, C₆₆ = 103, C₁₅ = 15.4, C₂₅ = 8.5, C₃₅ = 11.7, C₄₆ = −0.3.", "A polycrystal, by Hill's mean: bulk modulus 133 GPa, shear modulus 80.3 GPa, Young's modulus 201 GPa, Poisson's ratio 0.25."]}, "run_times": {"this_calculation": ["Our DFT code, r²SCAN relaxation in a fixed cell for the elastic constants, 9 runs (20 atoms, 90 k-points, spin-polarised): from 20 s to 54 s (both of those: 5 steps) on 16 vCPUs, summing to 5.6 min."]}}